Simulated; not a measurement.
{"formula": "La2Zr2O7", "space_group": "Fd-3m", "property": "pair of antisites", "of": {"defect": "La and Zr on each other's sites", "charge": 0}, "method": {"name": "r²SCAN supercell, relaxed in a fixed cell", "program": "dft", "known_error": "It wasn't checked against measurement; in seven tests a larger cell changed it by up to 0.34 eV, and may change it by more where the two atoms aren't neighbours or leave their sites."}, "notes": ["Two nearby atoms of unlike elements, from among La and Zr, were exchanged in a supercell of 88 atoms that repeats every 10.8 Å, and all atoms were relaxed in the fixed cell.", "Only the neutral defect was calculated, though in a crystal with a gap a charged one may cost less.", "The remaining notes are on the crystal's structure and ground state.", "The gap in r²SCAN is typically 20 to 30% too narrow, by our tests."], "caution": "The crystal's structure or ground state is in some doubt; see the notes after the results.", "values": {"energy_to_exchange_two_nearby_atoms_eV": 2.3}, "structure": {"origin_choice": 2, "cell": {"a": 10.814}, "sites": [["La", "16c", 0, 0, 0], ["Zr", "16d", 0.5, 0.5, 0.5], ["O", "8a", 0.125, 0.125, 0.125], ["O", "48f", 0.4184, 0.125, 0.125]], "relaxed_in": "r²SCAN", "starting_structure": "a measured one from the Crystallography Open Database"}, "ground_state": {"method": "r²SCAN", "program": "dft", "energy_above_hull_meV_per_atom": 0, "magnetic_order": "none"}, "notes_on_the_results": {"notes": ["The pair is La–Zr (3.82 Å), whose exchange takes 2.30 eV.", "The mean distance to the atoms that were nearest to each site goes from 2.34 to 2.11 Å with Zr on La's site and from 2.11 to 2.39 Å with La on Zr's site. The distances that shorten by 0.4 Å or more, to under 3.6 Å, are 2 O–Zr from 2.64 to 2.08 Å, 1 O–Zr from 2.64 to 2.16 Å, 1 Zr–Zr from 3.82 to 3.41 Å, 1 La–O from 4.06 to 2.74 Å, 2 O–O from 3.17 to 2.70 Å, 1 O–O from 3.85 to 3.16 Å and 2 more, which may include new bonds. Besides, 2 O move by 0.7 to 1.0 Å.", "The crystal's gap in r²SCAN is 4.56 eV, and the swap leaves no level deep in it, and no free electrons or holes. Its filled levels lie up to about 0.1 eV above the valence band.", "A learned potential (PET-OMat) gave DFT its first guess. It also pushed the atoms around this pair to look for other minima, and the lowest that it reached in that way led DFT to the form that counts. Also relaxed: the same pair from its first guess, 0.37 eV higher.", "The remaining notes are on the crystal's structure and ground state.", "Learned potentials relaxed some other structures of this formula and put them higher, and DFT didn't calculate them, so one may still be lower."]}, "run_times": {"this_property": ["The learned potential PET-OMat, relaxations of a supercell with an antisite pair (88 atoms, 1 defect position): 50 s on 16 vCPUs (AMD EPYC).", "r²SCAN relaxation in a fixed cell, 3 runs (88 atoms, 4 k-points): from 1.9 min (8 steps) to 4.6 min (7 steps) on 16 vCPUs (AMD EPYC), summing to 8.9 min.", "r²SCAN single point, 5 runs (88 atoms): from 59 s (4 k-points, spin-polarised) to 3.9 min (3×3×3 k-mesh) on 16 vCPUs, summing to 9.2 min.", "r²SCAN single point, 2 runs (22 atoms): 6 s (16 k-points) and 9 s (108 k-points) on 4 vCPUs (AMD EPYC).", "Together these used 5.1 vCPU-hours.", "Its runs, timed or not, include those on the perfect crystal."]}}